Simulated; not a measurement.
{"formula": "C5H9NO2PbS", "space_group": "P2_1", "property": "spontaneous polarisation and its reversal", "method": {"name": "r²SCAN+rVV10, with a search for a non-polar structure from which the Berry phase could be followed, at 0 K", "program": "The DFT code, with our own scripts for that search", "known_error": "The error of these figures isn't known, since our tests against measurement counted no such run."}, "notes": ["References were sought only in the crystal's primitive cell. An antipolar order that needs a larger cell wasn't tried, and could lie far lower, even below the crystal.", "The search can miss a real ferroelectric, as in our tests it did NaNO₂, which reverses by turning its groups.", "The values leave out spin–orbit coupling.", "The remaining notes are on the crystal's structure and ground state.", "The gap in r²SCAN+rVV10 is typically 20 to 30% too narrow, by our tests.", "With spin–orbit coupling a gap in r²SCAN+rVV10 is usually too narrow, so it needn't be nearer the real one than the gap without."], "caution": "Some of these results are doubtful; see the notes after them.", "structure": {"cell": {"a": 6.211, "b": 6.139, "c": 10.131, "beta": 108.01}, "sites": [["N", "2a", 0.046, 0.0026, 0.3268], ["H", "2a", 0.0476, 0.6464, 0.8743], ["H", "2a", 0.0471, 0.8471, 0.2899], ["H", "2a", 0.1099, 0.5268, 0.6606], ["H", "2a", 0.2004, 0.9136, 0.0378], ["H", "2a", 0.2258, 0.3012, 0.0078], ["H", "2a", 0.29, 0.7871, 0.2032], ["H", "2a", 0.3455, 0.4803, 0.1486], ["H", "2a", 0.4929, 0.8949, 0.1314], ["H", "2a", 0.4802, 0.7919, 0.9027], ["Pb", "2a", 0.2942, 0.1108, 0.5583], ["C", "2a", 0.0375, 0.3929, 0.2815], ["C", "2a", 0.078, 0.1666, 0.2287], ["C", "2a", 0.3128, 0.1418, 0.2067], ["C", "2a", 0.3245, 0.9198, 0.1414], ["C", "2a", 0.3531, 0.3163, 0.11], ["O", "2a", 0.0199, 0.0462, 0.8015], ["O", "2a", 0.0624, 0.4081, 0.4116], ["S", "2a", 0.4578, 0.6497, 0.6245]], "relaxed_in": "r²SCAN+rVV10", "starting_structure": "a measured one from the Crystallography Open Database"}, "values": {"spontaneous_polarisation_μC_per_cm2": null, "switching_barrier_upper_bound_meV_per_atom": null, "polar_well_depth_upper_bound_meV_per_atom": null, "ideal_switching_field_upper_bound_MV_per_cm": null}, "ground_state": {"method": "r²SCAN+rVV10", "program": "dft", "energy_above_hull_meV_per_atom": 123, "magnetic_order": "none"}, "notes_on_the_results": {"notes": ["This run failed a check, so its figures are only in these notes, as calculated, and aren't given as values. The non-polar structure that was found is so distant that, without a firm path to it, it says little of the polar well.", "No polarisation or barrier is given. The reference is a non-polar structure halfway to the reversed crystal, but on the way to it the gap closes, or falls under 0.15 eV, in r²SCAN+rVV10 (whose gaps are usually too narrow). Each atom is taken straight to a nearby place of its kind in the reversed copy, so routes on which a group turns far, and most on which layers slide, aren't tried.", "Relaxed with its symmetry held, the reference has space group C222_1, and came out 326 meV per atom above the crystal.", "With its own axes and origin, it has a = 6.182 Å, b = 21.897 Å and c = 6.248 Å, with N at 4b (0, 0.1319, 0.25), H at 4a (0.4105, 0, 0), H at 8c (0.0433, 0.3675, 0.0894), H at 8c (0.1294, 0.1061, 0.2902), H at 8c (0.1473, 0.4208, 0.5254), H at 8c (0.1688, 0.4927, 0.1468), Pb at 4b (0, 0.2302, 0.25), C at 4a (0.5822, 0, 0), C at 4b (0, 0.6354, 0.25), C at 4b (0, 0.8994, 0.25), C at 8c (0.0023, 0.3944, 0.5496), O at 4b (0, 0.8465, 0.25), O at 4b (0, 0.9526, 0.25) and S at 4b (0, 0.7165, 0.25).", "Another reference, in space group P2_1/m, lies 638 meV per atom above the crystal. It gives no polarisation, since it has no gap, or one under 0.15 eV, in r²SCAN+rVV10 (whose gaps are usually too narrow).", "The reference lies so high that it says little of how firmly the crystal is polar, and no depth is given for the polar well.", "The search found only far references, which take a large shear, or a shift of over 1.2 Å for some atom or 0.56 Å as a root mean square. A real crystal may well not switch by so long a route."]}, "run_times": {"this_property": ["The learned potential PET-OMat, screening of polarisation-switching paths (38 atoms, 2 paths): 25 s on 4 vCPUs (Intel Xeon).", "r²SCAN+rVV10 relaxation, 6 runs (38 atoms): from 19 s (120 k-points, 2 steps) to 62 s (216 k-points, 2 steps) on 16 vCPUs, summing to 3.9 min.", "r²SCAN+rVV10 single point with band energies, 3 runs (38 atoms, 75 k-points): from 11 s (bands at 30 k-points) to 20 s (bands at 77 k-points) on 16 vCPUs (AMD EPYC), summing to 49 s.", "r²SCAN+rVV10 single point with Berry-phase polarisation, 6 runs (38 atoms, 150 k-points): 11 to 35 s each on 16 vCPUs (AMD EPYC), summing to 2.5 min.", "r²SCAN+rVV10 single point with Berry-phase polarisation, stopped by an error, 2 runs (38 atoms, 150 k-points): 54 to 67 s each on 16 vCPUs.", "Together these used 2.5 vCPU-hours."]}}